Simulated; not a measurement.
{"formula": "Pb2BrCl3", "space_group": "P3m1", "property": "effective masses", "method": {"name": "r²SCAN+rVV10 without spin–orbit coupling or phonons, as the bare bands' conductivity masses, averaged over each edge's carriers at 300 K", "program": "The DFT code and BoltzTraP2 26.3.1", "known_error": "Without spin–orbit coupling, masses in compounds of Tl, Pb, Bi, Po or At can be far off, and in our tests on two lead chalcogenides were about four times the measured ones or more."}, "notes": ["A carrier's mass is the harmonic mean over directions.", "The distance to the next band is the least at one k-point, among the states within 0.1 eV of the edge.", "Spin–orbit coupling on its heavy atoms can change the masses markedly.", "Values are capped at 50 mₑ. A heavier mass is only rough, and the interpolation's noise can make it far too light.", "The remaining notes are on the crystal's structure and ground state.", "Without spin–orbit coupling, the gap in r²SCAN+rVV10 of a halide of Tl or Pb is typically about 10% too narrow.", "With spin–orbit coupling a gap in r²SCAN+rVV10 is usually too narrow, so it needn't be nearer the real one than the gap without."], "caution": "The crystal's structure or ground state is in some doubt; see the notes after the results.", "structure": {"cell": {"a": 4.373, "c": 22.906}, "sites": [["Pb", "1a", 0, 0, 0], ["Pb", "1a", 0, 0, 0.2429], ["Pb", "1b", "1/3", "2/3", 0.4805], ["Pb", "1b", "1/3", "2/3", 0.7235], ["Br", "1a", 0, 0, 0.7975], ["Br", "1c", "2/3", "1/3", 0.9263], ["Cl", "1a", 0, 0, 0.5442], ["Cl", "1b", "1/3", "2/3", 0.0634], ["Cl", "1b", "1/3", "2/3", 0.3063], ["Cl", "1c", "2/3", "1/3", 0.1796], ["Cl", "1c", "2/3", "1/3", 0.4179], ["Cl", "1c", "2/3", "1/3", 0.6604]], "relaxed_in": "r²SCAN+rVV10", "starting_structure": "a calculated one from the Open Quantum Materials Database"}, "values": {"electron_mass_mₑ": 0.68, "electron_masses_by_direction_mₑ": {"in the ab plane": 0.45, "along c": 29}, "electron_density_of_states_mass_mₑ": 0.8, "effective_density_of_conduction_states_at_300_K_per_cm3": 1.8e+19, "conduction_bottom_at": "Γ", "distance_to_the_next_conduction_band_eV": 0.07, "hole_mass_mₑ": 2.6, "hole_masses_by_direction_mₑ": {"in the ab plane": 1.8, "along c": "over 50"}, "hole_density_of_states_mass_mₑ": 6.0, "effective_density_of_valence_states_at_300_K_per_cm3": 3.6e+20, "valence_top_at": "K", "distance_to_the_next_valence_band_eV": 0.0}, "ground_state": {"method": "r²SCAN+rVV10", "program": "dft", "energy_above_hull_meV_per_atom": 91, "magnetic_order": "none"}, "notes_on_the_results": {"notes": ["Holes, whose edge lies at K: 1.78 mₑ in the ab plane and 81 along c, with a harmonic mean of 2.64. Their density-of-states mass, with all bands and valleys, is 5.95 mₑ. Two bands meet at the edge, to within 5 meV.", "The remaining notes are on the crystal's structure and ground state.", "The crystal's relaxation moved far from the starting structure.", "Another structure of this formula, one from Alexandria in space group C2/m, lies 10 meV per atom below the crystal."]}, "run_times": {"this_property": ["r²SCAN+rVV10 single point with band energies (12 atoms, 27 k-points, bands at 28 k-points): 23 s on 4 vCPUs (Intel Xeon).", "r²SCAN+rVV10 single point with band energies, 4 runs (12 atoms, 27 k-points): from 13 s (bands at 76 k-points) to 61 s (bands at 320 k-points) on 16 vCPUs (Intel Xeon), summing to 2.2 min.", "BoltzTraP2, band interpolation and Boltzmann transport (12 atoms, 8 bands, 223 irreducible k-points): 4 s on 4 vCPUs (AMD EPYC).", "Together these used 37 vCPU-minutes."]}}